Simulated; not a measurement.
{"formula": "CaSc3Zn4", "space_group": "P4/mmm", "property": "optical response and colour of a metal", "method": {"name": "r²SCAN", "program": "dft", "known_error": "In our tests on 21 metals, its reflectance near 633 nm missed the measured one by 4 percentage points in the median, but by 19 to 28 in copper, TiN and AuAl₂, and in an earlier test by 38 in VN."}, "notes": ["The spectrum is that of independent particles, without local fields or spin–orbit coupling. The free electrons' damping isn't calculated, but taken as 0.1 eV. The transitions between bands are smeared by 0.1 eV, and their lifetimes, which would smooth peaks and dips, are left out.", "A reflectance is a flat surface's at normal incidence, and the colour is that of its mirror reflection in daylight. They and ε are means over polarisations. The film is free-standing and has that mean ε, and the sunlight is AM1.5G. The sphere is far smaller than the wavelength, and a value for a range is a mean over photon energy.", "The lowest plasmon is taken as the first energy at which ε₁ rises through zero with an ε₂ under 2, or under 5 if that zero is sharp. The strongest peak of energy loss can lie far higher. Over 8 eV ε₁ often grazes zero, so the plasmon can be many eV wide, and another zero could have counted. Its energy hasn't been tested against measurement."], "values": {"unscreened_plasma_energy_of_free_electrons_eV": 4.06, "least_unscreened_plasma_energy_over_polarisations_eV": 3.32, "polarisation_of_plasmon_and_onset": "across c", "lowest_plasmon_eV": 13.01, "interband_onset_eV": null, "reflectance_percent": {"450 nm": 46, "550 nm": 48, "633 nm": 48, "650 nm": 49}, "permittivity_at_633_nm": {"ε1": 0.66, "ε2": 15}, "interband_ε2": {"0.5 eV": 42, "0.75 eV": 28, "1 eV": 13, "1.25 eV": 12, "1.5 eV": 15, "2 eV": 15, "3 eV": 11, "5 eV": 4.9}, "colour_CIELAB": {"L*": 75, "a*": 1, "b*": 2, "C*": 2}, "sunlight_absorbed_by_an_opaque_piece_percent": 46, "daylight_through_a_10_nm_film_percent": 31, "width_of_hyperbolic_range_eV": 0.0, "absorption_of_a_small_sphere_in_water_um2_per_um3": {"400 to 700 nm": 19, "700 to 1350 nm": 8.8}, "mean_interband_ε2_from_800_to_2500_nm": 20}, "structure": {"cell": {"a": 4.824, "c": 6.757}, "sites": [["Ca", "1a", 0, 0, 0], ["Sc", "1b", 0, 0, 0.5], ["Sc", "1c", 0.5, 0.5, 0], ["Sc", "1d", 0.5, 0.5, 0.5], ["Zn", "4i", 0, 0.5, 0.2705]], "relaxed_in": "r²SCAN", "starting_structure": "a calculated one from the Alexandria database"}, "ground_state": {"method": "r²SCAN", "program": "dft", "energy_above_hull_meV_per_atom": 40, "magnetic_order": "none"}, "notes_on_the_results": {"notes": ["The free electrons' plasma energy is 4.06 eV (4.4 across c and 3.3 along c). The plasmon is given for light polarised across c, where the crystal conducts best. That polarisation's ε₁ first rises through zero at 1.25 eV, but with an ε₂ of 12 that is too damped to count as a plasmon. The lowest zero that is sharp, or has little loss, is the plasmon at 13.01 eV. By axis, the lowest plasmons are: none under 8 eV (a zero at 1.25 eV is too damped) across c and 5.30 eV (a zero at 0.49 eV is too damped) along c.", "Up to 8 eV, the mean ε₂ of the transitions between bands has local peaks of 16 at 1.7 eV and 6.7 at 5.8 eV. For light polarised across c, the ε₂ of the transitions between bands is already over 1 at 0.3 eV, the lowest energy that is looked at, so no onset is given. A clear window, in which it stays under 1 just above the plasmon, is looked for only where the plasmon lies under 5 eV.", "At 633 nm, depending on the polarisation, it reflects 50% across c and 46% along c, a contrast of 3 points by the unrounded values.", "Between 0.5 and 5 eV, a small sphere of it in water absorbs with its most prominent peak at 4.99 eV, where its cross-section for each volume is 104 μm² per μm³ and ε is −2.8 + 3.8i for the polarisation that absorbs most. The sphere's plasmon needs ε₁ near −3.5 and a small ε₂.", "From 2.08 eV to 2.90 eV, ε₁ is negative for one polarisation and positive for another, and that is the widest of several such stretches. But to count as hyperbolic it has to be larger in size than ε₂ in both, and no such range is 0.05 eV wide. Within that stretch it comes nearest at 2.24 eV, where ε is −0.42 + 14i across c and 0.79 + 13i along c."]}, "run_times": {"this_property": ["r²SCAN single point with independent-particle optics (8 atoms, 392 k-points, 196-point k-mesh for the optics, 112 bands, k·p interpolation between the k-points): 45 s on 4 vCPUs (AMD EPYC)."]}}